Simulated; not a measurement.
{"formula": "Fr2KSbBr6", "space_group": "Fm-3m", "property": "relaxed structure and formation energy", "method": {"name": "r²SCAN+rVV10", "program": "dft", "known_error": "On compounds with a large volume per atom in our tests, it missed measured formation enthalpies by 0.06 eV per atom and volumes by 1.7% on average."}, "notes": ["A learned potential took the relaxation's first steps, and DFT finished it. No distortion of lower symmetry was looked for, except any that an order of spins or orbitals brings, so the crystal may be unstable against one.", "The values with spin–orbit coupling rest on a further run, with no atom moved. All the others leave it out.", "The hull is built from a list of measured and predicted phases of these elements, in the same method. Most of those were relaxed by a learned potential and then loosely by DFT, which in a few left the potential's cell as it was.", "Our list of phases has no other structure of this formula, so none was compared.", "Nearly all the compounds of Fr from which the hull is built are copies of like elements' compounds, so a missing competing phase is likelier than usual.", "Francium has no stable isotope, so this crystal is radioactive.", "The gap of a halide in r²SCAN+rVV10 is typically 25 to 35% too narrow, by our tests.", "With spin–orbit coupling a gap in r²SCAN+rVV10 is usually too narrow, so it needn't be nearer the real one than the gap without."], "structure": {"cell": {"a": 11.683}, "sites": [["Fr", "8c", 0.25, 0.25, 0.25], ["K", "4a", 0, 0, 0], ["Sb", "4b", 0.5, 0.5, 0.5], ["Br", "24e", 0.2619, 0, 0]], "relaxed_in": "r²SCAN+rVV10", "before_relaxation": {"source": "a guess, made by putting other elements into another crystal's structure, with its cell estimated from like compounds, by learned potentials and a fit to DFT's volumes", "space_group": "Fm-3m", "cell": {"a": 11.908}, "sites": [["Fr", "8c", 0.25, 0.25, 0.25], ["K", "4a", 0, 0, 0], ["Sb", "4b", 0.5, 0.5, 0.5], ["Br", "24e", 0.2629, 0, 0]]}}, "values": {"formation_energy_eV_per_atom": -1.492, "energy_above_hull_meV_per_atom": 35, "band_gap_eV": 3.14, "gap_is_direct": true, "least_direct_gap_eV": 3.14, "density_g_per_cm3": 4.52, "volume_Å3_per_atom": 39.87, "magnetic_order": "none", "formation_energy_with_spin_orbit_eV_per_atom": -1.485, "band_gap_with_spin_orbit_eV": 3.02, "least_direct_gap_with_spin_orbit_eV": 3.02, "dimensions_of_bonding": 3, "is_polar": false, "nearest_neighbours_Å": {"Sb–Br": 2.78, "K–Br": 3.06, "Fr–Br": 4.13}, "neighbours": {"Fr": "12 Br at 4.13 Å [FrBr₁₂ cuboctahedron]", "K": "6 Br at 3.06 Å [KBr₆ octahedron]", "Sb": "6 Br at 2.78 Å [SbBr₆ octahedron]", "Br": "1 Sb at 2.78 Å, 1 K at 3.06 Å and 4 Fr at 4.13 Å"}, "lowest_mixture_of_other_formulas": [{"formula": "Fr3Sb2Br9", "space_group": "P-3m1", "share_of_atoms": 0.7, "formation_energy_eV_per_atom": -1.33, "structure_is_by_analogy": true}, {"formula": "KBr", "space_group": "Fm-3m", "share_of_atoms": 0.2, "formation_energy_eV_per_atom": -1.979, "structure_is_from": "the Materials Project"}, {"formula": "FrBr", "space_group": "Pm-3m", "share_of_atoms": 0.1, "formation_energy_eV_per_atom": -1.992, "structure_is_by_analogy": true}], "energy_above_that_mixture_meV_per_atom": 35}, "notes_on_the_results": {"notes": ["The formation energy is relative to bcc Fr (a calculated form, as the solid has never been made), bcc K, rhombohedral Sb and solid Br₂.", "The relaxed crystal is itself among the listed phases, one built by analogy with a form of Cs₂KSbBr₆.", "No moments survive from a start with parallel spins.", "The band gap is direct, at L."]}, "run_times": {"relaxation_and_ground_state": ["The learned potential PET-MAD, first guess at the structure, which DFT may not use (10 atoms): 10 s on 4 vCPUs (AMD EPYC).", "r²SCAN+rVV10 single point, 2 runs (10 atoms): 14 s (16 k-points) and 1.7 min (3×3×3 k-mesh, spin-polarised) on 4 vCPUs (Intel Xeon).", "r²SCAN+rVV10 relaxation (10 atoms, 3×3×3 k-mesh, 5 steps): 95 s on 4 vCPUs (Intel Xeon).", "r²SCAN+rVV10 relaxation (10 atoms, 5×5×5 k-mesh, 2 steps): 16 s on 16 vCPUs (Intel Xeon).", "r²SCAN+rVV10 single point with band energies, 3 runs (10 atoms, 3×3×3 k-mesh): from 20 s (bands at 11 k-points) to 28 s (bands at 22 k-points) on 4 vCPUs (Intel Xeon), summing to 72 s.", "r²SCAN+rVV10+SOC single point with band energies, 2 runs (10 atoms, 16 k-points): 48 s (bands at 9 k-points) and 1.9 min (with a search for the band edges over many further k-points) on 16 vCPUs (Intel Xeon).", "Together these used 67 vCPU-minutes."]}}